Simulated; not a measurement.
{"formula": "RbIO4", "space_group": "I4_1/a", "property": "point defect", "of": {"defect": "Sr on Rb's site"}, "method": {"name": "HSE06 supercell at one k-point, with the atoms held where r²SCAN left them after a search in PBEsol, and corrected for its size", "program": "VASP 6.6.1, with our DFT code for the band gap and the permittivities, and pydefect 0.10.1 for the correction"}, "notes": ["Charges from +1 to −1 were calculated, in a supercell of 60 atoms whose images lie 11.4 Å apart. There, at one mean-value k-point, away from Γ, VASP relaxed ten defect structures with PBEsol, and then, with r²SCAN, the best at each charge that the defect held. A relaxation stops, often at its first step in the second functional, once it is predicted to gain under 4 meV more in the first or 8 meV in the second, and that gain is counted. One that runs out of steps may have up to 50 meV left. The size correction (after Kumagai and Oba) uses a static permittivity of 4.9 to 5.6 by axis.", "Only the nearest neighbours are listed, so longer bonds may be left out.", "The remaining notes are on the crystal's structure and ground state.", "The gap in r²SCAN is typically 20 to 30% too narrow, by our tests."], "caution": "Some of these results are doubtful; see the notes after them.", "values": {"host_band_gap_eV": 4.57, "stable_charges": [1, 0], "further_charges_may_be_stable": true, "transition_levels": [{"charges": "+1/0", "above_valence_band_eV": null, "below_conduction_band_eV": null}]}, "structure": {"origin_choice": 2, "cell": {"a": 5.954, "c": 12.894}, "sites": [["Rb", "4a", 0, 0.25, 0.125], ["I", "4b", 0, 0.25, 0.625], ["O", "16f", 0.1263, 0.0386, 0.7027]], "relaxed_in": "r²SCAN", "starting_structure": "a measured one from the Crystallography Open Database"}, "ground_state": {"method": "r²SCAN", "program": "our DFT code", "energy_above_hull_meV_per_atom": 93, "magnetic_order": "none"}, "notes_on_the_results": {"notes": ["VASP then ran HSE06 on two of the defect's structures and on the perfect cell, with the atoms held. Those are the states that were stable in r²SCAN or might become so, and the hybrid hasn't tested any other charge. The valence-band top is the perfect cell's highest level, moved by r²SCAN's step from its k-point to the true top, and the gap of 4.6 eV is HSE06's by our DFT code. These values leave out spin–orbit coupling, which hardly changes the ground state's gap.", "As the Fermi level rises through the gap, the defect's charge goes from +1 to 0. (+1/0) isn't settled: at a charge of 0, the study in r²SCAN, with self-interaction taken out, traps its electron, and the hybrid binds it less than that study does, and by under 0.6 eV if at all, on a structure from that study. It isn't known whether the defect can turn negative.", "Counting from the valence-band top, the study from r²SCAN's energies, in the same gap, has (+1/0) at 3.10 eV. That study's energy at a charge of 0 isn't plain r²SCAN's, whose self-interaction tends to spread a carrier. The trapped electron's energy is taken from its orbital, as calculated in the same structure without that carrier. Not all of that study's levels are settled.", "At a charge of +1, it has 8 O at 2.65 to 2.71 Å, where Rb had 8 O at 2.91 to 2.98 Å.", "With self-interaction taken out, the study in r²SCAN traps an electron 1.46 eV from the conduction-band bottom, at a charge of 0. Methods can differ by half an eV or more on such a carrier, even on one structure.", "At a charge of −1 the extra electrons spread widely from each of the search's usual starting structures that settled in PBEsol, whose conduction band lies too low. So four distorted starting structures were relaxed again at a k-point where that band lies 0.33 eV higher. None gave a settled structure with those electrons localised in the gap. A DX centre isn't ruled out.", "These further numbers aren't settled. A state at a charge of 0 isn't counted, since a carrier is bound less than in r²SCAN with its self-interaction taken out. If it is counted, then by HSE06's own states, at +1 and 0, (+1/0) lies 0.43 eV below the conduction-band bottom.", "No starting structure put a second electron into the first one's distortion, so a state with two may lie lower than any here, which would deepen its level or add one.", "HSE06 often makes so wide a gap too narrow, by a few tenths of an eV or, in the widest, by over 2 eV, so levels may lie further from one edge or both than is given, and one just inside the true gap may be missed."], "on_the_method": {"known_error": "Twenty donors' levels were 0.13 eV from measured ones on average, but the eight deeper than 0.1 eV were 0.3 off and the worst 1.2."}}, "run_times": {"this_property": ["Our DFT code, r²SCAN single point (12 atoms, 36 k-points): 10 s on 4 vCPUs (Intel Xeon).", "Our DFT code, HSE06 single point with band energies (12 atoms, 32 k-points, bands at 1 k-point): 41 s on 16 vCPUs (Intel Xeon).", "Our DFT code, r²SCAN single point with band energies (12 atoms, 75 k-points, bands at 4 k-points): 18 s on 4 vCPUs (Intel Xeon).", "Our DFT code, r²SCAN DFPT Γ-point phonons, permittivity and Born charges with their ground state (12 atoms, 36 k-points, further k-points of its own for the field's response): 31 s on 16 vCPUs (Intel Xeon).", "pydefect, finite-size charge corrections, 16 runs: 2 to 3 s each on 4 vCPUs, summing to 34 s.", "Its runs, timed or not, include those on the perfect crystal, and the semilocal search for the defect's structures."]}}